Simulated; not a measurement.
{"formula": "Sr2Zn4AlGe3", "space_group": "P-4m2", "property": "Bader charges", "method": {"name": "r²SCAN, with Bader's analysis of the density", "program": "our DFT code", "known_error": "In our tests on over 100 crystals, our DFT code's and VASP's mean charges of an element differed by 0.01 e in the median, and by about 0.3 e at most, in perchlorates, where our DFT code's match a calculation with all the electrons."}, "notes": ["Sites are numbered by element in the order of the structure's list, and are given only where an element's atoms differ by 0.05 e or more.", "A Bader charge is not an oxidation state: in a salt it's usually smaller, and in an alloy it also counts how the atoms share the space.", "Our own script averages the atoms' charges, and gives any maximum of the density on a bond between two like atoms of a non-metal or metalloid to those atoms.", "Electrons between the atoms, as in an electride, count as an atom's unless the density has a maximum there."], "values": {"mean_charges_e": {"Sr": 1.37, "Zn": -0.16, "Al": 0.57, "Ge": -0.9}, "charges_of_unlike_sites_e": {"Zn1": 0.16, "Zn2": 0.15, "Zn3": -0.47, "Ge1": -0.72, "Ge2": -0.98}, "mean_basin_volumes_Å3": {"Sr": 18.8, "Zn": 18.0, "Al": 16.8, "Ge": 24.9}}, "structure": {"cell": {"a": 4.3, "c": 10.869}, "sites": [["Sr", "2g", 0, 0.5, 0.2444], ["Zn", "1a", 0, 0, 0], ["Zn", "1b", 0.5, 0.5, 0], ["Zn", "2g", 0, 0.5, 0.6367], ["Al", "1c", 0.5, 0.5, 0.5], ["Ge", "1d", 0, 0, 0.5], ["Ge", "2g", 0, 0.5, 0.8667]], "relaxed_in": "r²SCAN", "starting_structure": "a calculated one from the Alexandria database"}, "ground_state": {"method": "r²SCAN", "program": "our DFT code", "energy_above_hull_meV_per_atom": 23, "magnetic_order": "none"}, "run_times": {"this_property": ["Our DFT code, r²SCAN single point with Bader charges (10 atoms, 432 k-points): 40 s on 4 vCPUs (AMD EPYC)."]}}